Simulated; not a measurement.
{"formula": "Y2Mg2Co", "space_group": "C2/c", "property": "magnetic ground state among collinear orders", "method": {"name": "r²SCAN", "program": "dft", "known_error": "On metals of V to Ni other than oxides and halides in our tests, it told rightly whether a magnet has a net moment or is an antiferromagnet in 82 of 96, made strong magnets' net moments 14% too large on average, and gave moments to 13 of 22 that have no magnetic order. Its competing phases and elements may have used any of our builds. Put on one zero, their energies agreed within 0.13 meV per atom in nine of ten, but about one magnetic run in fifty ended in another state."}, "notes": ["The moments are spins alone, and a site's is that within a sphere whose radius is about 0.4 of its atom's shortest bond.", "r²SCAN puts the magnetic metals Cr, Fe and Co too low in energy beside many of their compounds, so one that has been made can seem unstable, most of all where that element is among its competing phases.", "Plain r²SCAN's moments in the antiferromagnetic metals that we tested were about right where the measured ones are large, but 1 to 2 μB too high where those are about 2 μB or less. Plain r²SCAN also gives moments, small or large, to many metals that have no magnetic order."], "caution": "Some of these results are doubtful; see the notes after them.", "values": {"magnetic_order": "antiferromagnetic", "kind_of_order_is_decided_in_this_method": true, "net_moment_μB_per_formula_unit": 0.0, "site_moments_μB": {"Y": [0.04, -0.04], "Co": [1.23, -1.23]}, "list_of_orders": [{"order": "the ground state's order (spins opposed in all of the Co–Co pairs at 2.98 Å, none at 6.37 Å and all at 7.17 Å)", "energy_meV_per_magnetic_atom": -30}, {"order": "spins opposed in half of the Co–Co pairs at 2.98 Å, none at 6.37 Å and none at 7.17 Å", "energy_meV_per_magnetic_atom": -22}, {"order": "spins opposed in none of the Co–Co pairs at 2.98 Å, none at 6.37 Å and all at 7.17 Å", "energy_meV_per_magnetic_atom": -11.7}, {"order": "spins opposed in all of the Co–Co pairs at 2.98 Å, all at 6.37 Å and half at 7.17 Å", "energy_meV_per_magnetic_atom": -8.6}, {"order": "parallel spins", "energy_meV_per_magnetic_atom": 0}]}, "structure": {"cell": {"a": 7.901, "b": 12.982, "c": 5.942, "beta": 127.43}, "sites": [["Y", "8f", 0.1827, 0.1621, 0.1635], ["Mg", "8f", 0.1804, 0.4253, 0.2302], ["Co", "4e", 0, 0.0013, 0.25]], "relaxed_in": "r²SCAN", "starting_structure": "a calculated one from the Alexandria database"}, "ground_state": {"method": "r²SCAN", "program": "dft", "energy_above_hull_meV_per_atom": 111}, "notes_on_the_results": {"notes": ["By their coarse meshes of k-points, the list's energies can be several meV off.", "Spins are opposed in all of the Co–Co pairs at 2.97 Å. The spins form alternating (1 1 −1) layers, 2.7 Å apart.", "This is the lowest state found from ten collinear starts. The list's distances and energies, per Co, are from rougher runs with fewer k-points, on the structure relaxed from parallel spins. With the two compared states relaxed and with the full k-points, this state lies 37 meV per Co below parallel spins. The list leaves out further states, from −8.3 up."]}}